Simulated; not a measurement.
{"formula": "Ni2SnGe", "space_group": "Pbcm", "property": "electric field gradients and quadrupole couplings", "method": {"name": "r²SCAN", "program": "our DFT code", "known_error": "In our tests on 74 crystals, 83 quadrupole couplings of various elements lay typically 10% from the measured ones, and within 25% four times in five, though small ones can be far off."}, "notes": ["The gradients are for atoms at rest. Vzz is the tensor's principal value of largest size. A coupling is the size of eQVzz/h, for the isotope's tabulated quadrupole moment Q (Stone, IAEA, INDC(NDS)-0833, 2021). A site's number counts its element's sites in the structure's order.", "Spin–orbit coupling is left out, which can move the gradients at and beside Sn. In our tests it moved some heavy elements' by next to nothing, and Bi's in Bi₂Se₃ by over half."], "caution": "Some of these results are doubtful; see the notes after them.", "structure": {"cell": {"a": 7.145, "b": 6.77, "c": 5.025}, "sites": [["Ni", "4c", 0.0915, 0.25, 0], ["Ni", "4c", 0.6591, 0.25, 0], ["Sn", "4d", 0.3754, 0.086, 0.25], ["Ge", "4d", 0.1253, 0.5534, 0.25]], "relaxed_in": "r²SCAN", "starting_structure": "a calculated one from the Alexandria database"}, "values": {"sites": {"Ni1": {"Vzz_1e21_V_per_m2": -2.69, "asymmetry": 0.03, "isotope": "61Ni", "quadrupole_coupling_size_MHz": 10.5, "highest_NQR_line_MHz": 5.27}, "Ni2": {"Vzz_1e21_V_per_m2": -3.23, "asymmetry": 0.47, "isotope": "61Ni", "quadrupole_coupling_size_MHz": 12.7, "highest_NQR_line_MHz": 6.56}, "Sn": {"Vzz_1e21_V_per_m2": 7.43, "asymmetry": 0.9}, "Ge": {"Vzz_1e21_V_per_m2": -8.03, "asymmetry": 0.19, "Vzz_axis": "at 48° to its shortest bond (to Ni)", "isotope": "73Ge", "quadrupole_coupling_size_MHz": 38.1, "highest_NQR_line_MHz": 6.33}}}, "ground_state": {"method": "r²SCAN", "program": "our DFT code", "energy_above_hull_meV_per_atom": 16, "magnetic_order": "none"}, "notes_on_the_results": {"notes": ["By Löwdin's projections, Ge's p orbital along the axis of Vzz holds 1.08 electrons, and the two across it 0.93 each on average. These counts move charge from anions to cations, so they compare only between sites with like neighbours, and to about 0.03 electron. In our tests an imbalance of under 0.2 electron followed the gradient poorly.", "The gradient at Ni1 and Ni2 is less sure than the known error says. In our repeats of gradients over 0.3 × 10²¹ V/m² that passed our other checks, our DFT code's and VASP's sizes differed by over a quarter at 17 of 48 sites of Ni and 12 of 44 of Ir, against 4% of all others.", "At Ni1, Ni2 and Sn, a coarser mesh of k-points may change the gradient by up to a quarter, or by 0.04 × 10²¹ V/m² where it is small.", "Where the asymmetry is near 1, Vzz's sign and axis say little.", "The remaining notes are on the crystal's structure and ground state.", "The crystal's relaxation began in space group P2_1/c with 16 atoms in the primitive cell, and ended within 0.03 Å of the higher symmetry of space group Pbcm."]}, "run_times": {"this_property": ["Our DFT code, r²SCAN single point with electric field gradients, 2 runs (16 atoms): 21 s (350 k-points) and 27 s (756 k-points) on 16 vCPUs (AMD EPYC).", "Our DFT code, r²SCAN single point (16 atoms, 350 k-points): 36 s on 16 vCPUs (AMD EPYC).", "Together these used 22 vCPU-minutes."]}}